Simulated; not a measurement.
{"formula": "Li3La2PuSe6", "space_group": "C2/m", "property": "relaxed structure and formation energy", "method": {"name": "r²SCAN+rVV10", "program": "dft", "known_error": "On compounds of Pa to Cm in our tests, with or without rVV10, it missed over 50 measured formation enthalpies by 0.07 to 0.08 eV per atom and 147 volumes by 2.2% on average."}, "notes": ["A learned potential took the relaxation's first steps, and DFT finished it. No distortion of lower symmetry was looked for, except any that an order of spins or orbitals brings, so the crystal may be unstable against one.", "The values with spin–orbit coupling rest on a further run, with no atom moved and the spins started along c. All the others leave it out. With Pa to Cm we haven't tested the coupling's effect on the formation energy against measurement, and it can differ much between functionals and between programs.", "The hull is built from a list of measured and predicted phases of these elements, in the same method. Most of those were relaxed by a learned potential and then loosely by DFT, which in a few left the potential's cell as it was.", "In our tests the cohesive energies of Th to Cm missed by up to 1 eV per atom.", "The density takes Pu's mass number as 244.", "A label such as Li1 counts that element's sites, in the structure's order.", "The formation energy is relative to bcc Li, double hcp La, distorted δ-Pu (not its usual form, antiferromagnetic in r²SCAN+rVV10, unlike the real metal) and trigonal Se.", "Our list of phases has no other structure of this formula, so none was compared.", "A partly filled 5f shell has several states in r²SCAN, and a calculation can end in one that is up to 0.1 eV per atom above the lowest, with another gap and another ranking of the magnetic orders.", "The moments on plutonium are the spins alone, without the orbital moment, which opposes the spin and is usually as large or larger. The real moments on plutonium, and their order, may be quite different, or they may vanish. With five 5f electrons plutonium's real moment is about 1 μB at most, and with six it is zero, so a larger spin here doesn't mean a larger real moment.", "Plutonium has no stable isotope, so this crystal is radioactive.", "With spin–orbit coupling a gap in r²SCAN+rVV10 is usually too narrow, so it needn't be nearer the real one than the gap without.", "r²SCAN+rVV10 can choose the wrong magnetic order, or give one to a crystal that really has none."], "caution": "Some of these results are doubtful; see the notes after them.", "structure": {"cell": {"a": 7.354, "b": 12.723, "c": 6.875, "beta": 110.61}, "sites": [["Li", "2a", 0, 0, 0], ["Li", "4g", 0, 0.3402, 0], ["La", "4h", 0, 0.1672, 0.5], ["Pu", "2d", 0, 0.5, 0.5], ["Se", "4i", 0.2587, 0, 0.759], ["Se", "8j", 0.2493, 0.3372, 0.761]], "relaxed_in": "r²SCAN+rVV10", "before_relaxation": {"source": "a calculated one from the Alexandria database", "space_group": "C2/m", "cell": {"a": 7.374, "b": 12.793, "c": 6.91, "beta": 110.62}, "sites": [["Li", "2a", 0, 0, 0], ["Li", "4g", 0, 0.3416, 0], ["La", "4h", 0, 0.1674, 0.5], ["Pu", "2d", 0, 0.5, 0.5], ["Se", "4i", 0.259, 0, 0.7566], ["Se", "8j", 0.2483, 0.3377, 0.7598]]}}, "values": {"formation_energy_eV_per_atom": -1.884, "energy_above_hull_meV_per_atom": 33, "cohesive_energy_eV_per_atom": 4.65, "band_gap_eV": 0.93, "gap_is_direct": false, "least_direct_gap_eV": 0.96, "density_g_per_cm3": 5.61, "volume_Å3_per_atom": 25.09, "magnetic_order": "ferromagnetic", "kind_of_order_is_decided_in_this_method": false, "net_moment_μB_per_formula_unit": 5.0, "formation_energy_with_spin_orbit_eV_per_atom": -1.877, "band_gap_with_spin_orbit_eV": 0.78, "dimensions_of_bonding": 3, "is_polar": false, "nearest_neighbours_Å": {"Li–Se": 2.82, "Pu–Se": 2.92, "La–Se": 2.99}, "neighbours": {"Li1": "6 Se (4 at 2.87 and 2 at 2.93 Å) [LiSe₆ octahedron, angles 85 to 95°]", "Li2": "6 Se (2 at 2.82, 2 at 2.86 and 2 at 3.01 Å) [LiSe₆ octahedron, angles 83 to 95°]", "La": "6 Se at 2.99 Å [LaSe₆ octahedron]", "Pu": "6 Se (2 at 2.92 and 4 at 2.93 Å) [PuSe₆ octahedron]", "Se1": "3 Li (2 at 2.82 and 1 at 2.93 Å), 1 Pu at 2.92 Å and 2 La at 2.99 Å", "Se2": "3 Li (1 at 2.86, 1 at 2.87 and 1 at 3.01 Å), 1 Pu at 2.93 Å and 2 La at 2.99 Å"}, "shortest_distances_of_other_pairs_Å": {"Li–Pu": 3.99}, "lowest_mixture_of_other_formulas": [{"formula": "La2Se3", "space_group": "Pnma", "share_of_atoms": 0.417, "formation_energy_eV_per_atom": -2.356, "structure_is_by_analogy": true}, {"formula": "Li2Se", "space_group": "Fm-3m", "share_of_atoms": 0.375, "formation_energy_eV_per_atom": -1.42, "structure_is_from": "the Materials Project"}, {"formula": "Pu2Se3", "space_group": "Pnma", "share_of_atoms": 0.208, "formation_energy_eV_per_atom": -1.929, "structure_is_from": "the Materials Project"}], "energy_above_that_mixture_meV_per_atom": 33}, "notes_on_the_results": {"notes": ["Through its 6 Se, each Li shares edges with 6 Li, 4 La and 2 Pu, and corners with 4 La and 2 Pu. Through its 6 Se, La shares edges with 6 Li, 3 La and 3 Pu, and corners with 6 Li. Through its 6 Se, Pu shares edges with 6 Li and 6 La, and corners with 6 Li.", "The magnetic order is undecided, since the lowest states are too close to rank with confidence.", "The gap depends on the order: in r²SCAN+rVV10 and on the same k-points, another state, with opposed spins and no net moment, has a gap that is 0.05 eV wider.", "The band gap is indirect, from the zone-boundary point k = (0, 1, 0) to a point near k = (0.15, 0.72, −0.39). Both edges of the gap belong to the majority spin. The least direct gap within one spin lies at a point near k = (0, 0.76, 0). r²SCAN puts the filled 5f levels of plutonium too high and the empty ones too low, so the real gap may be much wider than r²SCAN's. Here k is in the reciprocal axes of the conventional cell."]}, "run_times": {"relaxation_and_ground_state": ["The learned potential PET-OMat, first guess at the structure, which DFT may not use (12 atoms): 9 s on 4 vCPUs (AMD EPYC).", "r²SCAN+rVV10 single point, 4 runs (12 atoms, spin-polarised): from 81 s (36 k-points, light settings) to 2.1 min (36 k-points) on 4 vCPUs (Intel Xeon), summing to 6.7 min.", "r²SCAN+rVV10 single point, 9 runs (spin-polarised): from 20 s (24 atoms, 18 k-points, light settings) to 2.8 min (12 atoms, 192 k-points) on 16 vCPUs, summing to 11 min.", "r²SCAN+rVV10 relaxation, 2 runs (spin-polarised): 3.3 min (12 atoms, 80 k-points, 6 steps) and 4.0 min (24 atoms, 36 k-points, 2 steps) on 16 vCPUs (Intel Xeon).", "r²SCAN+rVV10 single point with band energies, 3 runs (12 atoms, spin-polarised): from 22 s (36 k-points, bands at 16 k-points) to 2.9 min (150 k-points, bands at 52 k-points) on 16 vCPUs, summing to 5.2 min.", "r²SCAN+rVV10+SOC single point with band energies, 2 runs (12 atoms, 36 k-points): 87 s (bands at 16 k-points) and 5.0 min (with a search for the band edges over many further k-points) on 16 vCPUs (AMD EPYC).", "Together these used 8.5 vCPU-hours."]}}